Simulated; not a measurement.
{"title": "A matched pair for the selective deposition of Ru: RuCpEt(CO)₂, with no inhibitor, on Ru(0001) and on TiO₂", "precursor": "RuCpEt(CO)₂ [dicarbonyl(cyclopentadienyl)(ethyl)ruthenium]", "co-reactant": "H₂ [hydrogen]", "series": ["Selective deposition: each precursor, with no inhibitor, on two surfaces. The first is bare Ru(0001), and the second is amorphous TiO₂ with 4.1 OH per nm²", "Selective deposition: RuCpEt(CO)₂ [dicarbonyl(cyclopentadienyl)(ethyl)ruthenium], with no inhibitor, on two surfaces. The first is bare Ru(0001), and the second is each member in turn"], "method": "Plane-wave PAW DFT, on periodic slabs. Learned potentials quenched any glass and proposed the poses and paths, and r²SCAN+rVV10 refined the lowest, so it gives the structures, bond lengths and charges. The other functionals' energies are single points on those structures, with hybrids only where the slab has a gap. A lower pose or path may exist, and only a few sorts of first reaction were searched.", "known_errors": "Such calculations failed our test of whether they predict a measured selectivity. A kinetic rule, which we fixed beforehand, turned their energies into a call of growth on one surface, on the other, or with no selectivity. It was right for 22 of 50 published cases (44%), where always saying “no selectivity” is right for 25. Of the 25 selective cases it got 6 and had 3 backwards, and it called 9 of the other 25 selective. Where all the functionals agreed it was right for 19 of 38. On 24 further cases it got 11, as does that same guess. This tests the slabs, the energies and that rule together, and says nothing of any one energy's accuracy. The simpler comparisons of rates that are given here weren't tested themselves, and neither they nor the methods' agreement should be read as a forecast of whether or where a film grows. Each surface is one small, ideal patch, which is taken to stay as it is. A rate is that of the most reactive site that was found, however scarce, so a face with few such sites can seem as reactive as one with many. Steps, grain boundaries, dirt, later reactions, the precursor's decomposition in the gas and the growth of nuclei are left out, so a ratio of first steps' rates isn't a film's selectivity. This method's transition states missed our check against measurements: r²SCAN+rVV10 put 18 of 19, mostly of small molecules on silicon and metals, lower against the gas than experiments do, and was off by 0.38 eV on average (76% of their mean size, or 3.7 decades in a rate at 250 °C), and rev-vdW-DF2 by 0.30 eV (59%). A second check judged r²SCAN+rVV10's mean errors by pass marks that we fixed beforehand. Its measurements are mostly of small molecules, and its desorptions mostly of weakly bound ones, near 200 K. The 55 free-energy barriers to desorption from metals were 22% off, mostly too high, which passes, but is no better than guessing one value for all (rev-vdW-DF2 was 30% off, mostly too low, and misses). Without Au and Ag r²SCAN+rVV10's error is 32%, which would miss. The 31 on bare oxides and graphite were 18% off, which passes (rev-vdW-DF2 was 29% off, and misses). The 20 prefactors of desorption were 1.5 decades off, mostly too high, which only just passes, but is no better than guessing one value for all. The 16 free-energy barriers to a first reaction on metals were 26% off, mostly too low, which misses (rev-vdW-DF2 was 26% off, mostly too low, and misses). The 14 free-energy barriers to a layer's decomposition on metals were 51% off, mostly too high, which misses, and is no better than guessing one value for all (rev-vdW-DF2 was 50% off, and misses). The worst was four times too high, in a perfect layer that left its fragments no free site, and 3 more layers gave no value. The 10 chances that a precursor reacts at a collision were 4.2 decades off, too high in 8, which misses, and is no better than guessing one value for all (rev-vdW-DF2 was 4.0 decades off, too high in 8, and misses). About half of those references are our estimates from the dose that saturates a face, whereas the calculation is for its best site. The 12 chances that H₂ or CH₄ reacts at a collision with a metal were 1.6 decades off, too high in 12, which passes (rev-vdW-DF2 was 1.0 decades off, too high in 10, and passes). The 43 full layers' densities were 27% off, which misses. On metals the outcome was right for 42 of 43 molecules that react on heating, and 18 of 27 that leave whole, which misses. Another 5 of its slowest cases hadn't ended. No rate was checked for a precursor of Mo, Ru or Hf, on a native oxide, or for any precursor on a layer.", "definitions": "Energies are electronic ones, in eV, with no zero-point term. A binding energy, a top and a reaction energy count from the surface and the molecule apart, and are negative where they lie lower. A reaction's top is its highest saddle, or what stands in for one, and its products may lie higher still. Its barrier is that top above the whole molecule's bound state, as it's given. No barrier was searched between that state and the gas or a path's start, so the desorption barrier is taken as the binding's size. A reaction's values are those of the site where its path was followed, and its product may lie lower at another. A table of the fastest reaction's rates takes each method's own fastest at each temperature. A star marks what is bound to the surface, and ·H a molecule or ligand that has taken up a hydrogen.", "rates": {"about": "Rates are by transition-state theory, from each named method's energies on r²SCAN+rVV10's structures, with a value for each temperature. The spread is the range of the methods' logarithms. rev-vdW-DF2 and optB88-vdW are close kin, so their agreement shows little. Gases are ideal, with their translation, rigid rotation, symmetry number and spin. Calculated vibrations are r²SCAN+rVV10's harmonic ones, of the whole molecule and of the surface's light atoms that it engages. A small imaginary one counts as real, and any under 50 cm⁻¹ is raised to that. Estimated vibrations come from a rule of ours, which turns a gas's rigid motions into soft vibrations and is fitted to calculated ones, so their prefactors are only typical ones. On 919 calculated states, most of them outside that fit, it misses the free energy's thermal part by 12% on average (about 13-fold in a rate at 280 °C), and by far more with bulky ligands, so it's shifted to match a like calculated state where there is one. Where H₂ meets a precursor's fragment, the estimate for a top or an added product is instead the median of the like calculated ones, which misses those by 7% on average. Every site is taken to cover 0.2 nm², to match the calculated one, to ignore its neighbours and to trap each molecule that strikes it while it's empty. Desorption follows from that by detailed balance. “At once” marks a constant over kT/h, about 10¹³ s⁻¹, where this theory fails and no spread is given. A reaction's rate is how fast an unreacted site is converted for good, if that were its only reaction. A product can fall back until its by-product leaves, or until a further step uses it up, which is assumed to take a second. Only the time that a site spends unreacted is counted, so a rate can exceed that step's. An H atom that splits off an arriving molecule on a metal is assumed not to return. The rate includes the wait for a molecule, so it can't exceed the collisions, and methods that all reach that limit may still differ on the barrier. Tunnelling, other conformers and a weakly bound molecule's free gliding are left out, so the spread isn't the whole error. These are single steps on an ideal face, and not rates of growth.", "celsius": [150, 250, 350], "pressures_Pa": {"precursor": 10, "co-reactant": 100}}, "surfaces": {"Ru(0001)": {"is": "bare Ru(0001)", "work_function_eV": {"r²SCAN+rVV10": 5.15}}, "TiO₂": {"is": "amorphous TiO₂ with 4.1 OH per nm²", "note": "This is one patch of 1.5 nm² of one glass, whose sites differ from each other and from other patches'. It has a hollow about 5 Å deep. In r²SCAN+rVV10 its three water molecules gain 1.35, 1.05 and 0.44 eV in turn, so the last is too weakly bound to stay even in moist air, and the second would probably desorb in a hot, dry reactor.", "slab's_band_edges_from_the_vacuum_eV": {"r²SCAN+rVV10": {"highest_filled": -7.81, "lowest_empty": -4.6}, "HSE06-D3(BJ)": {"highest_filled": -8.55, "lowest_empty": -4.15}}}}, "precursor_on_the_clean_surfaces": {"Ru(0001)": {"cell": "1.01 nm², 64 atoms before the gas, 3×3 k-points and 540 eV", "whole_molecule": {"held_by": "5 bonds between its C and the face's Ru, 2 bonds between its O and the face's Ru and 3 bonds between its Ru and the face's Ru", "shortest_distances_Å": {"its C to the face's Ru": 2.04, "its O to the face's Ru": 2.13, "its Ru to the face's Ru": 2.79}, "its_most_stretched_bond": "C–O, by 9%", "bader_charge_of_the_bound_molecule_e": -0.93, "binding_energy_eV": {"r²SCAN+rVV10": -3.23, "rev-vdW-DF2": -2.72, "optB88-vdW": -2.55, "spread": "0.68 eV (21%)"}, "vibrations": "calculated", "desorption": {"log10_prefactor_per_second_at_250_C": 19.8, "log10_rate_constant_per_second": {"r²SCAN+rVV10": [-18.4, -11.1, -6.1], "rev-vdW-DF2": [-12.3, -6.1, -2.0], "optB88-vdW": [-10.3, -4.5, -0.6], "spread": [8.1, 6.6, 5.5]}}}, "fastest_reaction_by_r²SCAN+rVV10_at_250_C": {"equation": "RuCpEt(CO)₂ → C₉H₉O₂Ru* + H*, by C–H scission", "doubts": ["Some of these results are doubtful; see the notes after them."], "sort": "scission of one of its C–H bonds", "lengths_at_its_top_Å": {"C–H, parting": 1.43}, "bader_charge_of_the_gas's_atoms_at_its_end_e": -1.42, "barrier_eV": {"r²SCAN+rVV10": 0.19, "rev-vdW-DF2": 0.19, "optB88-vdW": 0.32, "spread": "0.13 eV (68%)"}, "top_eV": {"r²SCAN+rVV10": -3.04, "rev-vdW-DF2": -2.52, "optB88-vdW": -2.23, "spread": "0.81 eV (27%)"}, "reaction_energy_eV": {"r²SCAN+rVV10": -3.64, "rev-vdW-DF2": -3.07, "optB88-vdW": -2.77, "spread": "0.87 eV (24%)"}, "vibrations": "calculated and estimated", "log10_prefactor_per_second_at_250_C": 12.9, "notes_on_the_results": {"doubts": ["Another proposed path, which might be lower, came to nothing in DFT."]}}, "log10_rate_of_the_fastest_reaction_per_site_per_second": {"r²SCAN+rVV10": [4.2, 4.2, 4.1], "rev-vdW-DF2": [4.2, 4.2, 4.1], "optB88-vdW": [4.2, 4.2, 4.1], "spread": [0.0, 0.0, 0.0]}, "other_reactions": [{"equation": "RuCpEt(CO)₂ → Ru(C₅H₅)Et(CO)* + CO*", "doubts": ["Some of these results are doubtful; see the notes after them."], "r²SCAN+rVV10": {"top_eV": -3.17, "reaction_energy_eV": -3.89}, "notes_on_the_results": {"doubts": ["Its reaction energy is that of a lower form of the product, to which no way was calculated."]}}]}, "TiO₂": {"cell": "1.46 nm², 117 atoms before the gas, 1×1 k-points and 540 eV", "doubts": ["Some of these results are doubtful; see the notes after them."], "whole_molecule": {"held_by": "no bond or hydrogen bond, going by distances", "shortest_distances_Å": {"its C to the face's H": 2.35}, "bader_charge_of_the_bound_molecule_e": 0.02, "binding_energy_eV": {"r²SCAN+rVV10": -0.97, "rev-vdW-DF2": -0.82, "optB88-vdW": -1.16, "HSE06-D3(BJ)": -1.17, "ωB97M-V": -1.04, "spread": "0.35 eV (36%)"}, "vibrations": "calculated", "desorption": {"log10_prefactor_per_second_at_250_C": 18.0, "log10_rate_constant_per_second": {"r²SCAN+rVV10": [7.8, 9.7, 11.1], "rev-vdW-DF2": [9.5, 11.2, 12.3], "optB88-vdW": [5.5, 7.9, 9.5], "HSE06-D3(BJ)": [5.3, 7.8, 9.4], "ωB97M-V": [7.0, 9.1, 10.5], "spread": [4.2, 3.4, 2.9]}}}, "fastest_reaction_by_r²SCAN+rVV10_at_250_C": {"equation": "O–H* + RuCpEt(CO)₂ → O–Ru(C₅H₅)(CO)₂* + C₂H₆", "sort": "exchange of its Et with the face's O–H", "lengths_at_its_top_Å": {"O–H, parting": 1.41, "Ru–C, parting": 2.35, "H–C, forming": 1.35, "Ru–O, forming": 3.09}, "barrier_eV": {"r²SCAN+rVV10": 1.13, "rev-vdW-DF2": 1.03, "optB88-vdW": 1.07, "HSE06-D3(BJ)": 1.14, "ωB97M-V": 1.14, "spread": "0.11 eV (10%)"}, "top_eV": {"r²SCAN+rVV10": 0.16, "rev-vdW-DF2": 0.21, "optB88-vdW": -0.09, "HSE06-D3(BJ)": -0.03, "ωB97M-V": 0.1, "spread": "0.30 eV (188%)"}, "reaction_energy_with_the_by_product_in_the_gas_eV": {"r²SCAN+rVV10": -1.1, "rev-vdW-DF2": -1.0, "optB88-vdW": -1.27, "HSE06-D3(BJ)": -1.27, "ωB97M-V": -1.23, "spread": "0.27 eV (25%)"}, "desorption_barrier_of_the_by_product_eV": {"r²SCAN+rVV10": 0.32, "rev-vdW-DF2": 0.26, "optB88-vdW": 0.38, "HSE06-D3(BJ)": 0.37, "ωB97M-V": 0.35, "spread": "0.12 eV (38%)"}, "vibrations": "calculated", "log10_prefactor_per_second_at_250_C": 12.5}, "log10_rate_of_the_fastest_reaction_per_site_per_second": {"r²SCAN+rVV10": [-3.1, -2.8, -2.6], "rev-vdW-DF2": [-3.7, -3.3, -3.0], "optB88-vdW": [-0.1, -0.4, -0.6], "HSE06-D3(BJ)": [-0.9, -1.0, -1.0], "ωB97M-V": [-2.4, -2.3, -2.1], "spread": [3.6, 2.9, 2.4]}, "other_reactions": [{"equation": "O–H* + RuCpEt(CO)₂ → O–RuEt(CO)₂* + CpH", "doubts": ["Some of these results are doubtful; see the notes after them."], "r²SCAN+rVV10": {"top_eV": 0.3, "reaction_energy_with_the_by_product_in_the_gas_eV": 0.87, "the_same_with_the_product_settled_to_a_lower_form_which_the_rates_do_not_use_eV": 0.68}, "notes_on_the_results": {"doubts": ["A stretch of its way has no located saddle, and a higher one may lie there.", "Its rate has the by-product leave before the product takes its settled form. If the two go together, the reaction may last more readily than its rate says, by up to 1.8 decades in r²SCAN+rVV10 at 250 °C."]}}, {"equation": "RuCpEt(CO)₂ → Ru(C₅H₅)Et(CO)* + CO", "r²SCAN+rVV10": {"top_eV": 1.19, "reaction_energy_with_the_by_product_in_the_gas_eV": 1.16}}], "notes_on_the_results": {"doubts": ["D3's coefficients for Ru switch near these structures, by a step of about 0.11 eV for each such atom, so HSE06-D3(BJ)'s values are less sure."]}}}, "co_reactant_on_the_clean_surface": {"Ru(0001)": {"cell": "1.01 nm², 64 atoms before the gas, 3×3 k-points and 510 eV", "doubts": ["Some of these results are doubtful; see the notes after them."], "whole_molecule": {"held_by": "2 bonds between its H and the face's Ru", "shortest_distances_Å": {"its H to the face's Ru": 1.7}, "its_most_stretched_bond": "H–H, by 28%", "bader_charge_of_the_bound_molecule_e": -0.07, "binding_energy_eV": {"r²SCAN+rVV10": -0.68, "rev-vdW-DF2": -0.51, "optB88-vdW": -0.43, "spread": "0.25 eV (37%)"}, "vibrations": "calculated", "desorption": {"log10_prefactor_per_second_at_250_C": 14.7, "log10_rate_constant_per_second": {"r²SCAN+rVV10": [7.1, 8.5, 9.5], "rev-vdW-DF2": [9.1, 10.2, 10.9], "optB88-vdW": [10.1, 11.0, 11.6], "spread": [3.0, 2.5, 2.1]}}}, "fastest_reaction_by_r²SCAN+rVV10_at_250_C": {"equation": "H₂ → H* + H*", "doubts": ["Some of these results are doubtful; see the notes after them."], "sort": "scission of its H–H bond", "lengths_at_its_top_Å": {"H–H, parting": 1.17}, "bader_charge_of_the_gas's_atoms_at_its_end_e": -0.56, "barrier_eV": {"r²SCAN+rVV10": 0.02, "rev-vdW-DF2": 0.03, "optB88-vdW": 0.04, "spread": "0.02 eV"}, "top_eV": {"r²SCAN+rVV10": -0.66, "rev-vdW-DF2": -0.48, "optB88-vdW": -0.38, "spread": "0.28 eV (42%)"}, "reaction_energy_eV": {"r²SCAN+rVV10": -1.38, "rev-vdW-DF2": -1.17, "optB88-vdW": -1.04, "spread": "0.34 eV (25%)"}, "vibrations": "calculated", "notes_on_the_results": {"doubts": ["By r²SCAN+rVV10 at 250 °C its H could return within a second, so its rate holds only if that H is carried off."]}}, "log10_rate_of_the_fastest_reaction_per_site_per_second": {"r²SCAN+rVV10": [6.3, 6.2, 6.2], "rev-vdW-DF2": [6.3, 6.2, 6.2], "optB88-vdW": [6.3, 6.2, 6.2], "spread": [0.0, 0.0, 0.0]}, "notes_on_the_results": {"doubts": ["The bound molecule has a bond far longer than in the gas (H–H, by 28%), so it's only loosely called whole."]}}}, "co_reactant_on_what_the_precursor_leaves_at_250_C": {"TiO₂": {"the_fragment": "It's the product of O–H* + RuCpEt(CO)₂ → O–Ru(C₅H₅)(CO)₂* + C₂H₆. The fragment is taken as given. By r²SCAN+rVV10 at 250 °C and 10 Pa it forms at 10^-2.8 s⁻¹ for each site. An atom that is called the face's may be the fragment's.", "cell": "1.46 nm², 131 atoms before the gas, 1×1 k-points and 540 eV", "doubts": ["Some of these results are doubtful; see the notes after them."], "whole_molecule": {"held_by": "no bond or hydrogen bond, going by distances", "shortest_distances_Å": {"its H to the face's Ti": 3.33}, "bader_charge_of_the_bound_molecule_e": 0.0, "binding_energy_eV": {"r²SCAN+rVV10": -0.09, "rev-vdW-DF2": -0.08, "optB88-vdW": -0.12, "HSE06-D3(BJ)": -0.12, "ωB97M-V": -0.11, "spread": "0.04 eV"}, "vibrations": "calculated", "desorption": {"log10_rate_constant_per_second": {"r²SCAN+rVV10": ["at once", "at once", "at once"], "rev-vdW-DF2": ["at once", "at once", "at once"], "optB88-vdW": [12.9, 12.9, 13.0], "HSE06-D3(BJ)": [12.9, 13.0, 13.0], "ωB97M-V": [12.9, 13.0, 13.0]}}}, "fastest_reaction_by_r²SCAN+rVV10_at_250_C": {"equation": "Ru(C₅H₅)(CO)₂* + H₂ → RuH(C₅H₅)(CO)₂* + H*, with that H on an atom that held the fragment, and then RuC₇H₆O₂ leaves to the gas", "doubts": ["Some of these results are doubtful; see the notes after them."], "sort": "scission of its H–H bond across the fragment's bond to the face", "lengths_at_its_top_Å": {"H–H, parting": 0.77, "H–O, forming": 1.97, "Ru–H, forming": 2.31}, "barrier_eV": {"r²SCAN+rVV10": 1.31, "rev-vdW-DF2": 1.29, "optB88-vdW": 1.3, "HSE06-D3(BJ)": 1.32, "ωB97M-V": 1.26, "spread": "0.06 eV (5%)"}, "top_eV": {"r²SCAN+rVV10": 1.22, "rev-vdW-DF2": 1.21, "optB88-vdW": 1.18, "HSE06-D3(BJ)": 1.2, "ωB97M-V": 1.14, "spread": "0.08 eV (7%)"}, "reaction_energy_with_the_by_product_in_the_gas_eV": {"r²SCAN+rVV10": 0.2, "rev-vdW-DF2": 0.2, "optB88-vdW": 0.52, "HSE06-D3(BJ)": 0.26, "ωB97M-V": 0.22, "spread": "0.32 eV (160%)"}, "desorption_barrier_of_the_by_product_eV": {"r²SCAN+rVV10": 0.81, "rev-vdW-DF2": 0.7, "optB88-vdW": 0.95, "HSE06-D3(BJ)": 1.0, "ωB97M-V": 0.9, "spread": "0.30 eV (37%)"}, "vibrations": "calculated", "log10_prefactor_per_second_at_250_C": 11.7, "notes_on_the_results": {"doubts": ["Its by-product was taken away and the rest relaxed. A short scan of any bond that held it met nothing harder than the reaction itself, but no saddle was searched for, so the rate is an upper limit."]}}, "log10_rate_of_the_fastest_reaction_per_site_per_second": {"r²SCAN+rVV10": [-10.7, -7.8, -5.8], "rev-vdW-DF2": [-10.6, -7.7, -5.7], "optB88-vdW": [-10.2, -7.4, -5.5], "HSE06-D3(BJ)": [-10.5, -7.6, -5.7], "ωB97M-V": [-9.8, -7.0, -5.2], "spread": [0.9, 0.8, 0.6]}, "other_reactions": [{"equation": "Ru(C₅H₅)(CO)₂* + H₂ → RuH(CO)₂* + CpH", "r²SCAN+rVV10": {"top_eV": 2.25, "reaction_energy_with_the_by_product_in_the_gas_eV": 2.58}}], "notes_on_the_results": {"doubts": ["D3's coefficients for Ru switch near these structures, by a step of about 0.10 eV for each such atom, so HSE06-D3(BJ)'s values are less sure."]}}}, "comparison": {"about": "These are calculated steps on ideal slabs, and no forecast of whether or where a film grows, even where the methods agree. A rule that we built on such steps called 22 of 50 published cases of selective deposition rightly (44%), where always saying “no selectivity” gets 25. What follows comes from the same states as the rates above. The precursor's uptake is how often an empty site gains it for at least a second. Where the bound molecule stays that long, every collision is assumed to count, less any that a calculated saddle before that state turns back. Otherwise it's the collisions times the chance of its likeliest reaction that leaves its central atom there. It has a range where a product can fall back or carry that atom off, or where the whole molecule, if it ignored its neighbours, would fill most sites but leaves within a second, as the further step that uses that state up takes a second or no time. Where r²SCAN+rVV10 has a by-product leave within that second, its calculated exit is the further step, and gives no range.", "log10_of_the_precursor's_uptake_on_Ru(0001)_over_that_on_TiO₂": {"r²SCAN+rVV10": [7.3, 7.0, 6.7], "rev-vdW-DF2": [7.9, 7.5, 7.1], "optB88-vdW": [4.3, 4.6, 4.7], "spread": [3.6, 2.9, 2.4]}, "at_250_C": "By r²SCAN+rVV10, on Ru(0001) the precursor binds by 3.2 eV and stays, and is assumed to be taken up at every collision, which is an upper limit, as any barrier on its way in is left out. On TiO₂ the precursor is taken up by reacting (O–H* + RuCpEt(CO)₂ → O–Ru(C₅H₅)(CO)₂* + C₂H₆), at about 10^-3 s⁻¹. Its calculated uptake is at least tenfold faster on Ru(0001) by all 3 methods."}}